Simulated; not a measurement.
{"formula": "K3ErSi3O8(OH)2", "space_group": "Pnma", "property": "point defect", "of": {"defect": "Si vacancy", "site": ["Si", "8d", 0.0986, 0.6035, 0.9126]}, "method": {"name": "r²SCAN supercell at one k-point, searched from several starting structures in PBEsol, corrected for its size, and set against HSE06's band edges", "program": "VASP 6.6.1, with our DFT code for the band edges and the permittivity, and pydefect 0.10.1 for the correction"}, "notes": ["Only the nearest neighbours are listed, so longer bonds may be left out.", "The remaining notes are on the crystal's structure and ground state.", "Er is calculated as trivalent, with its 4f electrons held in the core, so their moment and levels are left out. Its PAW file is pslibrary's, regenerated with an added f projector that was set by agreement with VASP.", "The gap in r²SCAN is usually too narrow, but the 4f levels that are left out, above all Pr's and Tb's, can really lie inside a wide gap, and make the real one narrower still."], "caution": "Some of these results are doubtful; see the notes after them.", "values": {"stable_charges": null, "transition_levels": null, "formation_energy_with_fermi_level_at_valence_band_top_eV": null, "formation_energy_with_fermi_level_in_mid_gap_eV": null}, "structure": {"cell": {"a": 13.141, "b": 13.466, "c": 5.846}, "sites": [["K", "4c", 0.1273, 0.25, 0.0815], ["K", "8d", 0.1379, 0.0151, 0.4135], ["Er", "4c", 0.4596, 0.25, 0.9135], ["H", "8d", 0.0713, 0.0619, 0.8859], ["Si", "4c", 0.2474, 0.25, 0.5853], ["Si", "8d", 0.0986, 0.6035, 0.9126], ["O", "4c", 0.1261, 0.25, 0.5756], ["O", "4c", 0.2962, 0.25, 0.8351], ["O", "8d", 0.0313, 0.6307, 0.1354], ["O", "8d", 0.0429, 0.6305, 0.6765], ["O", "8d", 0.1305, 0.0166, 0.9133], ["O", "8d", 0.2128, 0.6532, 0.9336]], "relaxed_in": "r²SCAN", "starting_structure": "a calculated one from the Materials Project"}, "ground_state": {"method": "r²SCAN", "program": "our DFT code", "energy_above_hull_meV_per_atom": 0, "magnetic_order_without_4f_moments": "none"}, "notes_on_the_results": {"notes": ["Charges from +4 to −4 were calculated, in a supercell of 152 atoms whose images lie 11.7 Å apart. There, at one mean-value k-point, away from Γ, VASP relaxed 75 defect structures with PBEsol, and then, with r²SCAN, the best at each charge that the defect held. A relaxation stops, often at its first step in the second functional, once it is predicted to gain under 4 meV more in the first or 8 meV in the second, and that gain is counted. One that runs out of steps may have up to 50 meV left. The size correction (after Kumagai and Oba) uses a static permittivity of 6.5 to 12.2 by axis. Of two sites it is on the one that is lowest at a charge of −4, by 2.28 eV in PBEsol. Its other charges were started only there, and on another site its levels may differ.", "The band edges are HSE06's, by our DFT code, 6.5 eV apart. Aligned by the mean electrostatic potential, HSE06's valence-band top lies 0.81 eV below r²SCAN's, and its conduction-band bottom 0.24 eV above r²SCAN's, whose gap is 5.49 eV with the supercell's settings. The 4f electrons of Er are held in the core, so any band edge, level or trapping that they would bring is left out. Unless it is said below, a deep level stays put while those edges move, so its depth changes by that edge's shift.", "The defect's levels aren't settled, since at a charge of +4 and −3 a run didn't finish or didn't settle.", "The study goes on without counting those runs of the defect, so none of the numbers below is settled. That leaves no calculated state at a charge of +4, though one there may be stable. It may lie far lower, so any formation energy below may be far too high, and any charge beyond those that were calculated is a guess. As the Fermi level rises through the gap, the defect's charge goes from +3 to +1, then 0, then −1, then −3, then −4. (+3/+1) lies 0.42 eV above the valence-band top and 6.11 eV below the conduction-band bottom. It takes more than one electron at once, but there the charge +2 lies 0.04 eV higher, so near that a negative U isn't shown. (+1/0) lies 1.99 eV above the valence-band top and 4.54 eV below the conduction-band bottom. (0/−1) lies 2.95 eV above the valence-band top and 3.59 eV below the conduction-band bottom. (−1/−3) isn't settled: it comes out 3.29 eV above the valence-band top and 3.24 eV below the conduction-band bottom, but would move towards the trapped hole's level by as much as that one is too deep, divided by its change of charge. The crossing (−1/−4) doesn't depend on that, and lies 3.58 eV above the valence-band top. (−3/−4) lies 4.15 eV above the valence-band top and 2.38 eV below the conduction-band bottom: its hole traps itself on a single O (one with 4 K and 1 Si neighbours). That comes from the closed shell's own orbital, counted from the band edge, which avoids the self-interaction that spreads such a carrier. This level moves with that edge, so HSE06's shift is no part of its depth.", "At a charge of −4, one H atom nearby moves 2.9 Å, into the empty site, and then has 1 O at 0.99 Å. At a charge of −1, with one unpaired electron and 89% of the atoms' spin on two O, one H atom nearby moves 2.8 Å, into the empty site, and then has 1 O at 0.99 Å, and two O have formed a bond of 1.34 Å. At a charge of 0, one H atom nearby moves 3.0 Å, into the empty site, and then has 1 O at 1.01 Å, and 3 atoms have between them formed 2 O–O bonds of 1.46 Å. At a charge of +1, with one unpaired electron and 95% of the atoms' spin on three O, one H atom nearby moves 3.0 Å, into the empty site, and then has 1 O at 0.98 Å, and 3 atoms have between them formed 2 O–O bonds of 1.34 to 1.37 Å. At a charge of +3, with one unpaired electron and 79% of the atoms' spin on two O, one O atom nearby moves 2.0 Å, into the empty site, and then has 1 O at 1.24 Å, while one other O atom moves 1.2 Å, and 4 atoms have between them formed 2 O–O bonds of 1.24 to 1.32 Å. At a charge of −3 the defect has the trapped hole. 65% of its orbital is on one O, with 23% on another O and 6% on one K nearby. The first O's bond to Si, of 1.61 Å, lengthens by 0.15 Å, and its 4 bonds to K, of 2.65 to 2.79 Å, change by between −0.09 and +0.75 Å. The O moves 0.44 Å relative to those neighbours. A bond forms between one O and one Si, which close from 3.21 to 1.84 Å.", "Formation energy, not settled: 3.68 eV with the Fermi level in mid-gap (1.16 eV at the valence-band top and −8.45 eV at the conduction-band bottom), under the conditions of growth that favour the defect most, with a chemical potential, counted from the element at 0 K, of −7.44 eV for Si, in equilibrium with O₂ gas at 1000 K and 1 bar, solid K₃ErSi₂O₇ from the Materials Project, solid Er(OH)₃ from the Materials Project and solid KOH·2H₂O from the Materials Project. Under the conditions that favour it least, it costs 2.90 eV more. Where the energy is below zero, the defect would form until it had moved the Fermi level.", "At a charge of −2 the defect can capture a hole from the valence-band top, which frees 3.52 eV. Its luminescence isn't settled, since its levels aren't, so these numbers are only for information. The atoms then move, by 7.2 amu^½ Å in mass-weighted distance, and give 1.51 eV to phonons, so the emission peaks at 2.01 eV. Of that relaxation, 0.42 eV is the correction for the cell's size, mostly for the ions' polarisation beyond it. The motion and its forces are only those within the cell. By the forces that set off that motion, the phonons' mean energy is 105 meV, and so the Huang–Rhys factor is 14. That makes the band 0.94 eV wide at half its height in the cold, and 0.95 eV at 300 K. The two states' parabolas cross 0.67 eV up, which is the classical barrier to capture without light. Any error in HSE06's gap passes into these energies. This capture is at the level (−1/−2), 3.52 eV above the valence-band top and 3.01 eV below the conduction-band bottom. That isn't among the levels above, since the state at a charge of −2 misses being stable by 0.23 eV where it comes nearest. In that state, one H atom nearby moves 2.7 Å, into the empty site, and then has 1 O at 1.00 Å, and two O have formed a bond of 1.49 Å.", "At a charge of +4 and −3 at least one starting structure didn't settle, or rearranged the whole cell, and is left out. At a charge of −2 or above, the vacancy's holes can bond the anions around it in many ways. So further starting structures brought those anions together, or moved one towards the empty site. The most promising new structures, if any, were also relaxed in r²SCAN, and count where it finds them clearly lower. A still lower one isn't ruled out."], "on_the_method": {"known_error": "This sort of defect wasn't checked systematically, but donors' levels deeper than 0.1 eV were 0.4 eV from measured ones on average, and anion vacancies' 0.6 eV; formation energies were 0.5 eV off for Schottky and Frenkel pairs, nearly all in halides, and a like calculation of neutral oxygen vacancies was 0.8 eV off."}}, "run_times": {"this_property": ["Our DFT code, r²SCAN single point (76 atoms, 8 k-points): 34 s on 4 vCPUs (AMD EPYC).", "Our DFT code, HSE06 single point (76 atoms, 6 k-points): 3.7 min on 32 vCPUs (AMD EPYC).", "Our DFT code, r²SCAN single point with band energies (76 atoms, 45 k-points, bands at 4 k-points): 25 s on 16 vCPUs (AMD EPYC).", "Our DFT code, r²SCAN DFPT Γ-point phonons, permittivity and Born charges with their ground state (76 atoms, 8 k-points): 67 min on 16 vCPUs (AMD EPYC).", "pydefect, finite-size charge corrections, 76 runs: 2 to 6 s each on 4 vCPUs, summing to 3.5 min.", "Its runs, timed or not, include those on the perfect crystal, and any on an element, but not those behind its hull of competing phases."]}}